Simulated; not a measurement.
{"step": "Ni(CH3NC(CH3)NCH2)(Me-amd)* → Ni(Me-amd)* + CH3NC(CH3)NCH2*", "abbreviations": {"Me-amd": "N,N'-dimethylacetamidinate, C4H9N2"}, "face": "δ-Ni₂Si(100)", "about": "Part of a network of reactions for the thermal atomic layer deposition of Ni2Si on itself. The slab was cut from the crystal at rev-vdW-DF2's lattice (a = 5.016, b = 3.715, c = 7.040 Å), and is 6.9 Å thick, with its lowest 44% of atoms held and Ni outermost. In rev-vdW-DF2 it had the lowest surface energy, by only 1 to 3%, of 57 endings of 9 low-index faces that aren't polar, each in its smallest cell, at chemical potentials midway between those of the film's equilibria with its two neighbouring solids. In rev-vdW-DF2's tests of this slab with Cl, CO and an adatom, a finer k-mesh than the energies' moved an energy of adsorption by up to 0.007 eV (0.5%), a wider cell (where the site was the same) by 0.009 eV (0.7%), and more held layers by 0.07 eV (5.0%), where the percentages are of those energies' mean size. The film is taken to be this form of the crystal, though it may grow in another, or be amorphous.", "method": "Plane-wave PAW DFT in our DFT code. rev-vdW-DF2 made the structures and vibrations, from starts that learned potentials proposed, and r²SCAN+rVV10, optB88-vdW and RPBE are single points on those structures. optB88-vdW is close kin to rev-vdW-DF2, so their agreement shows little, and RPBE has no dispersion, so it binds large fragments too weakly. A star marks what is adsorbed. Each fragment is alone in its cell on a clean face, where a film that grows is crowded and rough. Energies are electronic, with no zero-point energy unless they say so. The slab is Ni72Si36, with its lowest 48 atoms held, in a cell of 1.57 nm² by 25 Å, with a dipole correction. Its k-mesh is 2×2 shifted for structures and 2×2 shifted for energies, which are extrapolated from a Gaussian smearing of 0.2 eV. Each energy had a search for lower electronic states. rev-vdW-DF2's also tested for a magnet, and the other methods have spin only where it found one. Wavenumbers are with the slab held still, so by the reduced mass the stretch of a bond to one of its atoms is too low, by up to about half where that atom is much the lighter. Reactants and products are each at their lowest found, and apart, from runs that aren't among those timed here. Atoms count as bonded within 1.22 times the sum of their covalent radii plus 0.1 Å, and hollows of different stacking aren't told apart.", "search": "The learned potential PET-MAD began 32 scans, and refined the lowest, which it also tried at 24 other places. Another learned potential climbed from 32 copies of the lowest tops. DFT tried 3 of the lowest paths, and a lower one may exist. Moves between sites and conformers are taken to be faster than the step. One calculator jumped between all these structures, which is the likely cause of any warning on its trajectory's energy.", "known_errors": ["Against 15 barriers of small molecules on Ru, Rh, Ir and NiAl, derived from measurements (three are those of functionals that match molecular beams, one of them RPBE), the mean absolute error was 0.41 eV (46% of the mean size) in rev-vdW-DF2, 0.50 (55%) in r²SCAN+rVV10, 0.35 (39%) in optB88-vdW and 0.16 (18%) in RPBE. On average rev-vdW-DF2 put the 7 from the gas 0.56 eV (77%) too low, the 5 splittings on the surface 0.29 eV (31%) too low and the 3 recombinations 0.28 eV (22%) too high. In rev-vdW-DF2, 29 differences between them of over 0.2 eV (0.87 on average) were 58% off, and 86% had the right sign. So rev-vdW-DF2 missed our pass mark (0.2 eV and 25%, with differences under 50% off and 85% right in sign). RPBE met it. Trends between faces are barely tested. No measured case had a halogen, a precursor or a large ligand, or was on Mo or a silicide.", "In all 26 whole reactions that were checked against tabulated enthalpies (of metal halides, carbonyls and RuO₄), all four methods put the way from the gaseous precursor to the film too far uphill, by a mean 1.6 to 1.9 eV a molecule (47% to 57% of the mean size). Their spread doesn't show this error, and how it's shared among the steps is unknown.", "A random 162 steps were searched again on PET-MAD alone, about three times as hard and from another seed. In rev-vdW-DF2 its top was over 0.1 eV lower (about 14% of a typical barrier) in 24, and that much higher in 11. Only 10 of the lower ones were converged saddles that lead to the products, and those were at most 0.5 eV lower.", "As a test of the program alone, VASP made r²SCAN+rVV10 single points on the same structures for 1099 steps of smaller fragments without spin. Its barriers differed from our DFT code's by a mean 0.004 eV (0.6% of their mean size), and by at most 0.03."], "outcome": "The top is a saddle that was converged on DFT's forces, with a negative curvature along its mode. DFT relaxations from its two sides gave the structures before and after it. Those could stop at 0.05 eV/Å, so either may be a shelf and no true minimum.", "top_above_the_reactants_eV": {"rev-vdW-DF2": 0.32, "r²SCAN+rVV10": 0.45, "optB88-vdW": 0.28, "RPBE": 0.03, "range": "0.42 eV, 156% of their mean size (0.17 eV without RPBE)"}, "reaction_energy_eV": {"rev-vdW-DF2": -0.28, "r²SCAN+rVV10": -0.3, "optB88-vdW": -0.24, "RPBE": -0.48, "range": "0.24 eV, 74% of their mean size (0.06 eV without RPBE)", "signs": "agree"}, "rates": {"about": "By transition-state theory, at kT/h over the highest in free energy of the top and the two sides, with no tunnelling, diffusion or count of equivalent paths. Where two fragments meet, a constant is per site, and is to be multiplied by both coverages. The adsorbate's atoms vibrate harmonically on a rigid slab, with imaginary modes and those under 50 cm⁻¹ raised to that, which understates the entropy of what is loosely bound.", "°C": [200, 300, 400], "forward": {"rev-vdW-DF2_zero_point_change_to_the_top_eV": -0.02, "rev-vdW-DF2_prefactor_over_the_top_at_300_°C_per_s": "1.9e+13", "log10_rate_constant_per_s": {"rev-vdW-DF2": [10.1, 10.7, 11.1], "r²SCAN+rVV10": [8.7, 9.5, 10.1], "optB88-vdW": [10.5, 11.0, 11.4], "RPBE": [13.0, 13.1, 13.1], "range": [4.3, 3.6, 3.0], "range_without_RPBE": [1.8, 1.5, 1.3]}}, "backward": {"rev-vdW-DF2_zero_point_change_to_the_top_eV": -0.03, "rev-vdW-DF2_prefactor_over_the_top_at_300_°C_per_s": "8.3e+12", "log10_rate_constant_per_s": {"rev-vdW-DF2": [6.8, 7.9, 8.7], "r²SCAN+rVV10": [5.3, 6.6, 7.6], "optB88-vdW": [7.6, 8.6, 9.2], "RPBE": [7.7, 8.6, 9.3], "range": [2.4, 2.0, 1.7], "range_without_RPBE": [2.3, 2.0, 1.6]}}}, "in_rev-vdW-DF2": {"apart": {"Ni(CH3NC(CH3)NCH2)(Me-amd)*": "Ni to 3 Ni and 2 Si; C to 1 Ni; N to 1 Si; N to 1 Ni (×2)", "Ni(Me-amd)*": "Ni to 3 Ni and 2 Si; N to 1 Ni (×2)", "CH3NC(CH3)NCH2*": "C to 1 Ni; N to 1 Si; N to 1 Ni"}, "along_the_path": {"before": {"eV_against_the_top_on_the_structures_mesh": -0.04, "parting_Ni1–N5_Å": 2.12, "bonded": "Ni to 3 Ni and 2 Si; C to 1 Ni; N to 1 Ni (×3)"}, "top": {"eV_against_the_top_on_the_structures_mesh": 0.0, "parting_Ni1–N5_Å": 2.52, "bonded": "Ni to 3 Ni and 2 Si; C to 1 Ni; N to 1 Ni (×3)"}, "after": {"eV_against_the_top_on_the_structures_mesh": -0.1, "parting_Ni1–N5_Å": 3.37, "bonded": "Ni to 4 Ni and 3 Si; C to 1 Ni; N to 1 Ni (×3)"}}, "at_the_top": {"bonds_to_the_slab_Å": {"Ni1–Si(s)": [2.27, 2.29], "Ni1–Ni(s)": [2.52, 2.54, 2.66], "C2–Ni(s)": [1.98], "N5–Ni(s)": [1.98], "N11–Ni(s)": [1.92], "N26–Ni(s)": [1.93]}, "own_bonds_Å": {"C2–N5": 1.37, "N5–C6": 1.37, "C6–C7": 1.51, "C6–N11": 1.31, "N11–C12": 1.47, "Ni1–N20": 1.91, "C16–N20": 1.46, "N20–C21": 1.33, "C21–C22": 1.51, "C21–N26": 1.34, "N26–C27": 1.46}, "bader_charge_e": -0.59, "bader_charges_e": {"Ni1": 0.2, "C2": 0.31, "N5": -1.12, "C6": 1.0, "C7": 0.02, "N11": -1.1, "C12": 0.33, "C16": 0.34, "N20": -1.11, "C21": 1.02, "C22": 0.01, "N26": -1.09, "C27": 0.33}, "work_function_eV": {"clean": 4.96, "with_it": 3.67}, "d_band_centre_of_the_bonded_atoms_when_clean_eV": -1.58, "largest_move_of_a_slab_atom_Å": 0.67, "wavenumbers_cm-1": "65i 20 41 48 65 80 83 106 118 125 131 155 167 175 185 201 213 224 239 250 274 283 304 342 376 392 410 434 521 524 549 560 594 635 687 801 817 901 963 969 998 1001 1023 1051 1066 1071 1080 1100 1107 1127 1136 1143 1195 1345 1347 1348 1364 1380 1381 1404 1411 1416 1423 1429 1438 1443 1444 1446 1447 1453 1457 1492 1515 2861 2886 2904 2933 2938 2938 2942 2962 2974 2980 3010 3014 3016 3017 3056 3061 3068", "structure_Å": "Ni1 0.00 0.00 0.50; C2 2.93 0.64 2.01; H3 3.71 1.11 2.61; H4 2.89 -0.46 2.02; N5 1.75 1.30 1.75; C6 1.32 2.39 2.46; C7 1.87 2.57 3.85; H8 1.19 3.13 4.50; H9 2.09 1.60 4.30; H10 2.82 3.14 3.80; N11 0.41 3.19 1.94; C12 -0.15 4.26 2.77; H13 -0.97 4.74 2.22; H14 0.60 5.04 3.00; H15 -0.56 3.87 3.71; C16 -1.49 0.12 2.97; H17 -2.52 -0.27 2.98; H18 -1.14 0.23 4.01; H19 -1.53 1.13 2.52; N20 -0.59 -0.71 2.17; C21 -0.20 -1.89 2.64; C22 -0.68 -2.35 4.00; H23 -0.58 -3.43 4.12; H24 -0.10 -1.87 4.81; H25 -1.73 -2.08 4.14; N26 0.59 -2.68 1.89; C27 1.28 -3.79 2.56; H28 0.65 -4.70 2.66; H29 2.16 -4.07 1.96; H30 1.64 -3.50 3.56; Ni(s) -0.37 -0.85 -1.86; Ni(s) 0.87 1.38 -1.43; Si(s) -1.34 1.43 -0.65; Si(s) 1.80 -0.70 -0.74; Ni(s) 0.59 -2.54 -0.03; Ni(s) 2.86 1.24 0.12; Ni(s) -0.06 3.26 0.08"}}, "notes": ["Whatever has over nine atoms other than H is in a wider cell than the rest. Each energy is taken against its own cell's clean slab."], "run_times": ["a search for a fragment's poses with the learned potential PET-MAD (138 atoms): 1,511 s on 16 vCPUs (AMD EPYC).", "a search for a step's saddles with the learned potential PET-MAD (138 atoms): 2,705 s on 16 vCPUs (AMD EPYC).", "rev-vdW-DF2 search for a saddle and its ends in our DFT code, with the learned potential PET-MAD choosing the steps, 2 runs (138 atoms): 1,556 to 3,198 s each on 16 vCPUs (AMD EPYC, Intel Xeon).", "rev-vdW-DF2 relaxation of a slab in our DFT code (108 atoms): 70 s on 16 vCPUs (AMD EPYC).", "rev-vdW-DF2 single point on a slab in our DFT code, with a search for lower electronic states, 3 runs (108 to 138 atoms): 65 to 739 s each on 16 vCPUs (AMD EPYC).", "r²SCAN+rVV10 single point on a slab in our DFT code, with a search for lower electronic states, 2 runs (108 to 138 atoms): 272 to 463 s each on 16 vCPUs (AMD EPYC).", "optB88-vdW single point on a slab in our DFT code, with a search for lower electronic states, 2 runs (108 to 138 atoms): 76 to 134 s each on 16 vCPUs (AMD EPYC, Intel Xeon).", "RPBE single point on a slab in our DFT code, with a search for lower electronic states, 2 runs (108 to 138 atoms): 39 to 70 s each on 16 vCPUs (AMD EPYC, Intel Xeon).", "searches for saddles and their ends with a learned potential, and not DFT (138 atoms): 38 s on one shared H100.", "rev-vdW-DF2 force constants of an adsorbate by finite differences in our DFT code, 5 runs (138 atoms): 1,049 to 2,257 s each on 16 vCPUs (AMD EPYC, Intel Xeon)."]}